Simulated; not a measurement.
{"formula": "La2Cu3SnGe4", "space_group": "P-4m2", "property": "relaxed structure and formation energy", "method": {"name": "r²SCAN", "program": "dft", "known_error": "On alloys and other crystals with few anions or none in our tests, it missed measured formation enthalpies by 0.05 eV per atom and volumes by 1.5% on average. Its competing phases and elements may have used any of our builds. Put on one zero, their energies agreed within 0.13 meV per atom in nine of ten, but about one magnetic run in fifty ended in another state."}, "notes": ["A learned potential took the relaxation's first steps, and DFT finished it. No distortion of lower symmetry was looked for, except any that an order of spins or orbitals brings, so the crystal may be unstable against one.", "The values with spin–orbit coupling rest on a further run, with no atom moved. All the others leave it out.", "The hull is built from a list of measured and predicted phases of these elements, in the same method. Most of those were relaxed by a learned potential and then loosely by DFT, which in a few left the potential's cell as it was.", "In our tests the cohesive energies of 22 transition metals missed by 0.4 eV per atom on average, and a compound carries its elements' errors in proportion.", "The states at the Fermi level are averaged over about 0.1 eV.", "A label such as Cu1 counts that element's sites, in the structure's order.", "The formation energy is relative to double hcp La, fcc Cu, grey Sn and diamond Ge.", "Our list of phases has no other structure of this formula, so none was compared.", "r²SCAN puts grey tin, the reference for Sn, about 0.1 eV per atom too far below white tin, the metal (against the real difference in Mehl et al., arXiv:2010.07168). So a metal's formation energy can be about 0.1 eV too high for each Sn atom, as our fit to measured intermetallics also finds, with a wide scatter. That changes its energy above the hull only where elemental Sn is a competing phase."], "structure": {"cell": {"a": 4.383, "c": 10.259}, "sites": [["La", "2g", 0, 0.5, 0.267], ["Cu", "1a", 0, 0, 0], ["Cu", "2g", 0, 0.5, 0.6155], ["Sn", "1b", 0.5, 0.5, 0], ["Ge", "1c", 0.5, 0.5, 0.5], ["Ge", "1d", 0, 0, 0.5], ["Ge", "2g", 0, 0.5, 0.8483]], "relaxed_in": "r²SCAN", "before_relaxation": {"source": "a calculated one from the Alexandria database", "space_group": "P-4m2", "cell": {"a": 4.399, "c": 10.381}, "sites": [["La", "2g", 0, 0.5, 0.2658], ["Cu", "1a", 0, 0, 0], ["Cu", "2g", 0, 0.5, 0.6161], ["Sn", "1b", 0.5, 0.5, 0], ["Ge", "1c", 0.5, 0.5, 0.5], ["Ge", "1d", 0, 0, 0.5], ["Ge", "2g", 0, 0.5, 0.8475]]}}, "values": {"formation_energy_eV_per_atom": -0.456, "energy_above_hull_meV_per_atom": 116, "cohesive_energy_eV_per_atom": 4.29, "band_gap_eV": 0.0, "states_at_fermi_level_per_eV_per_atom": 0.24, "unenhanced_sommerfeld_coefficient_mJ_per_K2_per_mol_of_atoms": 0.57, "density_g_per_cm3": 7.4, "volume_Å3_per_atom": 19.71, "magnetic_order": "none", "formation_energy_with_spin_orbit_eV_per_atom": -0.456, "band_gap_with_spin_orbit_eV": 0.0, "states_at_fermi_level_with_spin_orbit_per_eV_per_atom": 0.25, "dimensions_of_bonding": 3, "is_polar": false, "nearest_neighbours_Å": {"Cu–Ge": 2.39, "Sn–Ge": 2.69, "La–Ge": 3.24}, "neighbours": {"La": "8 Ge (4 at 3.24 and 4 at 3.32 Å), 7 Cu (4 at 3.33, 2 at 3.51 and 1 at 3.57 Å) and 2 Sn at 3.51 Å", "Cu1": "4 Ge at 2.69 Å, 4 Sn at 3.10 Å and 4 La at 3.51 Å", "Cu2": "5 Ge (1 at 2.39 and 4 at 2.49 Å) and 4 La at 3.33 Å", "Sn": "4 Ge at 2.69 Å, 4 Cu at 3.10 Å and 4 La at 3.51 Å", "Ge1 and Ge2": "4 Cu at 2.49 Å, 4 Ge at 3.10 Å and 4 La at 3.24 Å", "Ge3": "3 Cu (1 at 2.39 and 2 at 2.69 Å), 2 Sn at 2.69 Å and 4 La at 3.32 Å"}, "shortest_distances_of_other_pairs_Å": {"Cu–Cu": 3.9}, "lowest_mixture_of_other_formulas": [{"formula": "LaCu2Ge2", "space_group": "I4/mmm", "share_of_atoms": 0.5, "formation_energy_eV_per_atom": -0.601, "structure_is_from": "the Materials Project"}, {"formula": "LaCuGe2", "space_group": "Cmcm", "share_of_atoms": 0.4, "formation_energy_eV_per_atom": -0.678, "structure_is_from": "the Materials Project"}, {"formula": "Sn", "share_of_atoms": 0.1}], "energy_above_that_mixture_meV_per_atom": 116}, "notes_on_the_results": {"notes": ["No lower state came from starting with parallel spins."]}, "run_times": {"relaxation_and_ground_state": ["The learned potential PET-MAD, first guess at the structure, which DFT may not use (10 atoms): 10 s on 4 vCPUs (AMD EPYC).", "r²SCAN single point, 5 runs (10 atoms): from 10 s (192 k-points, light settings) to 24 s (432 k-points) on 4 vCPUs (AMD EPYC), summing to 95 s.", "r²SCAN relaxation (10 atoms, 196 k-points, 5 steps): 22 s on 4 vCPUs (AMD EPYC).", "r²SCAN single point with band energies (10 atoms, 256 k-points, bands at 115 k-points): 14 s on 16 vCPUs (AMD EPYC).", "r²SCAN single point with density of states (10 atoms, 147 k-points, 1,176-point k-mesh for the density of states): 10 s on 16 vCPUs (AMD EPYC).", "r²SCAN+SOC single point with density of states (10 atoms, 147 k-points, 1,176-point k-mesh for the density of states): 36 s on 16 vCPUs (AMD EPYC).", "Together these used 24 vCPU-minutes."]}}